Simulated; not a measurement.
{"formula": "HfTiSnO6", "space_group": "P4_2nm", "property": "electric field gradients and quadrupole couplings", "method": {"name": "r²SCAN", "program": "dft", "known_error": "In our tests on 74 crystals, 83 quadrupole couplings of various elements lay typically 10% from the measured ones, and within 25% four times in five, though small ones can be far off."}, "notes": ["The gradients are for atoms at rest. Vzz is the tensor's principal value of largest size. A coupling is the size of eQVzz/h, for the isotope's tabulated quadrupole moment Q (Stone, IAEA, INDC(NDS)-0833, 2021). A site's number counts its element's sites in the structure's order.", "Spin–orbit coupling is left out, which can move the gradients at and beside Hf and Sn. In our tests it moved some heavy elements' by next to nothing, and Bi's in Bi₂Se₃ by over half.", "The remaining notes are on the crystal's structure and ground state.", "The gap in r²SCAN is typically 20 to 30% too narrow, by our tests."], "values": {"sites": {"Hf": {"Vzz_1e21_V_per_m2": 17.5, "asymmetry": 0.28, "isotope": "177Hf", "quadrupole_coupling_size_MHz": 1429, "highest_NQR_line_MHz": 304}, "Ti": {"Vzz_1e21_V_per_m2": 2.12, "asymmetry": 0.69, "Vzz_axis": "at right angles to c", "isotope": "49Ti", "quadrupole_coupling_size_MHz": 12.6, "highest_NQR_line_MHz": 2.57}, "Sn": {"Vzz_1e21_V_per_m2": -4.46, "asymmetry": 0.26}, "O1": {"Vzz_1e21_V_per_m2": 5.87, "asymmetry": 0.62, "isotope": "17O", "quadrupole_coupling_size_MHz": 3.63, "highest_NQR_line_MHz": 1.02}, "O2": {"Vzz_1e21_V_per_m2": 4.96, "asymmetry": 0.8, "isotope": "17O", "quadrupole_coupling_size_MHz": 3.07, "highest_NQR_line_MHz": 0.839}, "O3": {"Vzz_1e21_V_per_m2": 6.11, "asymmetry": 0.75, "isotope": "17O", "quadrupole_coupling_size_MHz": 3.78, "highest_NQR_line_MHz": 1.04}}}, "structure": {"cell": {"a": 4.736, "c": 9.382}, "sites": [["Hf", "2a", 0, 0, 0], ["Ti", "2a", 0, 0, 0.3316], ["Sn", "2a", 0, 0, 0.6667], ["O", "4c", 0.1919, 0.1919, 0.1747], ["O", "4c", 0.1902, 0.1902, 0.4944], ["O", "4c", 0.2044, 0.2044, 0.8323]], "relaxed_in": "r²SCAN", "starting_structure": "a calculated one from the Alexandria database"}, "ground_state": {"method": "r²SCAN", "program": "dft", "energy_above_hull_meV_per_atom": 51, "magnetic_order": "none"}, "run_times": {"this_property": ["r²SCAN single point with electric field gradients (18 atoms, 192 k-points): 24 s on 4 vCPUs (AMD EPYC)."]}}